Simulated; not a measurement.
{"formula": "Ca3AgIn12", "space_group": "P4/mmm", "property": "Bader charges", "method": {"name": "r²SCAN, with Bader's analysis of the density", "program": "our DFT code", "known_error": "In our tests on over 100 crystals, our DFT code's and VASP's mean charges of an element differed by 0.01 e in the median, and by about 0.3 e at most, in perchlorates, where our DFT code's match a calculation with all the electrons."}, "notes": ["Sites are numbered by element in the order of the structure's list, and are given only where an element's atoms differ by 0.05 e or more.", "A Bader charge is not an oxidation state: in a salt it's usually smaller, and in an alloy it also counts how the atoms share the space.", "Our own script averages the atoms' charges, and gives any maximum of the density on a bond between two like atoms of a non-metal or metalloid to those atoms.", "Electrons between the atoms, as in an electride, count as an atom's unless the density has a maximum there."], "structure": {"cell": {"a": 4.645, "c": 18.631}, "sites": [["Ca", "1a", 0, 0, 0], ["Ca", "2g", 0, 0, 0.2572], ["Ag", "1b", 0, 0, 0.5], ["In", "1c", 0.5, 0.5, 0], ["In", "1d", 0.5, 0.5, 0.5], ["In", "2h", 0.5, 0.5, 0.2498], ["In", "4i", 0, 0.5, 0.128], ["In", "4i", 0, 0.5, 0.3863]], "relaxed_in": "r²SCAN", "starting_structure": "a calculated one from the Alexandria database"}, "values": {"mean_charges_e": {"Ca": 1.3, "Ag": -0.24, "In": -0.31}, "charges_of_unlike_sites_e": {"In1": -0.41, "In2": -0.06, "In3": -0.43, "In4": -0.44, "In5": -0.15}, "mean_basin_volumes_Å3": {"Ca": 14.6, "Ag": 21.9, "In": 28.0}}, "ground_state": {"method": "r²SCAN", "program": "our DFT code", "energy_above_hull_meV_per_atom": 49, "magnetic_order": "none"}, "run_times": {"this_property": ["Our DFT code, r²SCAN single point with Bader charges (16 atoms, 588 k-points): 31 s on 16 vCPUs (Intel Xeon)."]}}